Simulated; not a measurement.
{"formula": "Hf4MoIr3", "space_group": "I4/mmm", "property": "optical response and colour of a metal", "method": {"name": "r²SCAN", "program": "dft", "known_error": "In our tests on 21 metals, its reflectance near 633 nm missed the measured one by 4 percentage points in the median, but by 19 to 28 in copper, TiN and AuAl₂, and in an earlier test by 38 in VN."}, "notes": ["The spectrum is that of independent particles, without local fields or spin–orbit coupling. The free electrons' damping isn't calculated, but taken as 0.1 eV. The transitions between bands are smeared by 0.1 eV, and their lifetimes, which would smooth peaks and dips, are left out.", "A reflectance is a flat surface's at normal incidence, and the colour is that of its mirror reflection in daylight. They and ε are means over polarisations. The film is free-standing and has that mean ε, and the sunlight is AM1.5G. The sphere is far smaller than the wavelength, and a value for a range is a mean over photon energy.", "The lowest plasmon is taken as the first energy at which ε₁ rises through zero with an ε₂ under 2, or under 5 if that zero is sharp. The strongest peak of energy loss can lie far higher. Over 8 eV ε₁ often grazes zero, so the plasmon can be many eV wide, and another zero could have counted. Its energy hasn't been tested against measurement."], "values": {"unscreened_plasma_energy_of_free_electrons_eV": 4.48, "least_unscreened_plasma_energy_over_polarisations_eV": 3.26, "polarisation_of_plasmon_and_onset": "across c", "lowest_plasmon_eV": 15.81, "interband_onset_eV": null, "reflectance_percent": {"450 nm": 53, "550 nm": 52, "633 nm": 51, "650 nm": 51}, "permittivity_at_633_nm": {"ε1": 8.0, "ε2": 22}, "interband_ε2": {"0.5 eV": 28, "0.75 eV": 33, "1 eV": 28, "1.25 eV": 25, "1.5 eV": 23, "2 eV": 21, "3 eV": 18, "5 eV": 12}, "colour_CIELAB": {"L*": 77, "a*": -1, "b*": -1, "C*": 2}, "sunlight_absorbed_by_an_opaque_piece_percent": 44, "daylight_through_a_10_nm_film_percent": 19, "width_of_hyperbolic_range_eV": 0.0, "absorption_of_a_small_sphere_in_water_um2_per_um3": {"400 to 700 nm": 10, "700 to 1350 nm": 5.2}, "mean_interband_ε2_from_800_to_2500_nm": 28}, "structure": {"cell": {"a": 4.656, "c": 12.85}, "sites": [["Hf", "8g", 0, 0.5, 0.125], ["Mo", "2a", 0, 0, 0], ["Ir", "2b", 0, 0, 0.5], ["Ir", "4e", 0, 0, 0.2509]], "relaxed_in": "r²SCAN", "starting_structure": "a calculated one from the Alexandria database"}, "ground_state": {"method": "r²SCAN", "program": "dft", "energy_above_hull_meV_per_atom": 3, "magnetic_order": "none"}, "notes_on_the_results": {"notes": ["The free electrons' plasma energy is 4.48 eV (5.0 across c and 3.3 along c). The plasmon is given for light polarised across c, where the crystal conducts best. That polarisation's ε₁ first rises through zero at 1.39 eV, but with an ε₂ of 19 that is too damped to count as a plasmon. The lowest zero that is sharp, or has little loss, is the plasmon at 15.81 eV.", "For light polarised across c, the ε₂ of the transitions between bands is already over 1 at 0.3 eV, the lowest energy that is looked at, so no onset is given. A clear window, in which it stays under 1 just above the plasmon, is looked for only where the plasmon lies under 5 eV.", "At 633 nm, depending on the polarisation, it reflects 50% across c and 54% along c, a contrast of 4 points.", "The absorption of a small sphere of it in water has no strong, clear peak between 0.5 and 5 eV, but rises to 41 μm² per μm³ by 5 eV. The sphere's plasmon needs ε₁ near −3.5 and a small ε₂.", "From 0.58 eV to 1.39 eV, ε₁ is negative for one polarisation and positive for another, and that is the widest of several such stretches. But to count as hyperbolic it has to be larger in size than ε₂ in both, and no such range is 0.05 eV wide. Within that stretch it comes nearest at 0.85 eV, where ε is −14 + 37i across c and 12 + 30i along c."]}, "run_times": {"this_property": ["r²SCAN single point with independent-particle optics (8 atoms, 512 k-points, 169 bands, k·p interpolation between the k-points): 2.4 min on 4 vCPUs (AMD EPYC)."]}}